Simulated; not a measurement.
{"formula": "Sr2Ga7Sn", "space_group": "P-4m2", "property": "optical response and colour of a metal", "method": {"name": "r²SCAN", "program": "dft", "known_error": "In our tests on 21 metals, its reflectance near 633 nm missed the measured one by 4 percentage points in the median, but by 19 to 28 in copper, TiN and AuAl₂, and in an earlier test by 38 in VN."}, "notes": ["The spectrum is that of independent particles, without local fields or spin–orbit coupling. The free electrons' damping isn't calculated, but taken as 0.1 eV. The transitions between bands are smeared by 0.1 eV, and their lifetimes, which would smooth peaks and dips, are left out.", "A reflectance is a flat surface's at normal incidence, and the colour is that of its mirror reflection in daylight. They and ε are means over polarisations. The film is free-standing and has that mean ε, and the sunlight is AM1.5G. The sphere is far smaller than the wavelength, and a value for a range is a mean over photon energy. The dip is the lowest clear local minimum from 390 to 750 nm, and its place is only rough.", "The lowest plasmon is taken as the first energy at which ε₁ rises through zero with an ε₂ under 2, or under 5 if that zero is sharp. The strongest peak of energy loss can lie far higher. Over 8 eV ε₁ often grazes zero, so the plasmon can be many eV wide, and another zero could have counted. Its energy hasn't been tested against measurement.", "The remaining notes are on the crystal's structure and ground state.", "r²SCAN puts grey tin, the reference for Sn, about 0.1 eV per atom too far below white tin, the metal (against the real difference in Mehl et al., arXiv:2010.07168). So a metal's formation energy can be about 0.1 eV too high for each Sn atom, as our fit to measured intermetallics also finds, with a wide scatter. That changes its energy above the hull only where elemental Sn is a competing phase."], "structure": {"cell": {"a": 4.577, "c": 10.643}, "sites": [["Sr", "2g", 0, 0.5, 0.2388], ["Ga", "1a", 0, 0, 0], ["Ga", "1b", 0.5, 0.5, 0], ["Ga", "1c", 0.5, 0.5, 0.5], ["Ga", "2g", 0, 0.5, 0.6412], ["Ga", "2g", 0, 0.5, 0.8759], ["Sn", "1d", 0, 0, 0.5]], "relaxed_in": "r²SCAN", "starting_structure": "a calculated one from the Alexandria database"}, "values": {"unscreened_plasma_energy_of_free_electrons_eV": 5.54, "least_unscreened_plasma_energy_over_polarisations_eV": 2.5, "polarisation_of_plasmon_and_onset": "across c", "lowest_plasmon_eV": 12.72, "interband_onset_eV": null, "reflectance_percent": {"450 nm": 64, "550 nm": 58, "633 nm": 59, "650 nm": 59}, "permittivity_at_633_nm": {"ε1": 2.6, "ε2": 27}, "dip_in_reflectance": {"wavelength_nm": 540, "reflectance_percent": 58}, "interband_ε2": {"0.5 eV": 34, "0.75 eV": 26, "1 eV": 21, "1.25 eV": 21, "1.5 eV": 24, "2 eV": 27, "3 eV": 20, "5 eV": 4.8}, "colour_CIELAB": {"L*": 81, "a*": 2, "b*": -4, "C*": 4}, "sunlight_absorbed_by_an_opaque_piece_percent": 37, "daylight_through_a_10_nm_film_percent": 16, "width_of_hyperbolic_range_eV": 0.23, "absorption_of_a_small_sphere_in_water_um2_per_um3": {"400 to 700 nm": 10, "700 to 1350 nm": 4.0}, "mean_interband_ε2_from_800_to_2500_nm": 25}, "ground_state": {"method": "r²SCAN", "program": "dft", "energy_above_hull_meV_per_atom": 39, "magnetic_order": "none"}, "notes_on_the_results": {"notes": ["The free electrons' plasma energy is 5.54 eV (6.6 across c and 2.5 along c). The plasmon is given for light polarised across c, where the crystal conducts best. With the transitions between bands, the lowest plasmon lies at 12.72 eV, where that polarisation's ε₁ rises through zero and ε₂, with the free electrons' part, is 0.16.", "Up to 8 eV, the mean ε₂ of the transitions between bands has a local peak of 27 at 2.5 eV. For light polarised across c, the ε₂ of the transitions between bands is already over 1 at 0.3 eV, the lowest energy that is looked at, so no onset is given. A clear window, in which it stays under 1 just above the plasmon, is looked for only where the plasmon lies under 5 eV.", "At 633 nm, by axis, ε is −3.6 + 22i across c and 15 + 37i along c.", "The absorption of a small sphere of it in water has no strong, clear peak between 0.5 and 5 eV, but rises to 78 μm² per μm³ by 5 eV. The sphere's plasmon needs ε₁ near −3.5 and a small ε₂.", "From 0.77 eV to 1.00 eV the crystal is hyperbolic: ε₁ is negative for one polarisation and positive for another, and in both larger in size than ε₂. The loss matters least at 0.79 eV, where ε is −50 + 43i across c and 13 + 10i along c. Its lower end is set by the positive ε₁, and just beyond it ε is 11 + 11i along c. Its upper end is set by the negative ε₁, and just beyond it ε is −31 + 31i across c."]}, "run_times": {"this_property": ["r²SCAN single point with independent-particle optics (10 atoms, 256 k-points, 128-point k-mesh for the optics, 137 bands, k·p interpolation between the k-points): 1.9 min on 4 vCPUs (AMD EPYC)."]}}